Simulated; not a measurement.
{"formula": "Ti6AuBi", "space_group": "Pm-3", "property": "Bader charges", "method": {"name": "r²SCAN, with Bader's analysis of the density", "program": "our DFT code", "known_error": "In our tests on over 100 crystals, our DFT code's and VASP's mean charges of an element differed by 0.01 e in the median, and by about 0.3 e at most, in perchlorates, where our DFT code's match a calculation with all the electrons."}, "notes": ["A Bader charge is not an oxidation state: in a salt it's usually smaller, and in an alloy it also counts how the atoms share the space.", "Our own script averages the atoms' charges, and gives any maximum of the density on a bond between two like atoms of a non-metal or metalloid to those atoms.", "Electrons between the atoms, as in an electride, count as an atom's unless the density has a maximum there.", "The values leave out spin–orbit coupling."], "caution": "The crystal's structure or ground state is in some doubt; see the notes after the results.", "structure": {"cell": {"a": 5.193}, "sites": [["Ti", "6f", 0.2402, 0, 0.5], ["Au", "1a", 0, 0, 0], ["Bi", "1b", 0.5, 0.5, 0.5]], "relaxed_in": "r²SCAN", "starting_structure": "a calculated one from the Open Quantum Materials Database"}, "values": {"mean_charges_e": {"Ti": 0.69, "Au": -2.52, "Bi": -1.63}, "mean_basin_volumes_Å3": {"Ti": 13.8, "Au": 28.6, "Bi": 28.9}}, "ground_state": {"method": "r²SCAN", "program": "our DFT code", "energy_above_hull_meV_per_atom": 16, "magnetic_order": "antiferromagnetic", "kind_of_order_is_decided_in_this_method": false}, "notes_on_the_results": {"notes": ["The remaining notes are on the crystal's structure and ground state.", "The magnetic order is undecided, since the lowest states are too close to rank with confidence. Only some starts reach its moments, and DFT often gives such a metal moments that the real one lacks, so this one's may not be real."]}, "run_times": {"this_property": ["Our DFT code, r²SCAN single point with Bader charges (16 atoms, 7×7×7 k-mesh, spin-polarised): 44 s on 16 vCPUs (AMD EPYC)."]}}